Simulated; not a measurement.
{"formula": "BaRh2Si9", "space_group": "C2/c", "property": "electric field gradients and quadrupole couplings", "method": {"name": "r²SCAN", "program": "dft", "known_error": "In our tests on 74 crystals, 83 quadrupole couplings of various elements lay typically 10% from the measured ones, and within 25% four times in five, though small ones can be far off."}, "notes": ["The gradients are for atoms at rest. Vzz is the tensor's principal value of largest size. A coupling is the size of eQVzz/h, for the isotope's tabulated quadrupole moment Q (Stone, IAEA, INDC(NDS)-0833, 2021). A site's number counts its element's sites in the structure's order.", "The remaining notes are on the crystal's structure and ground state.", "In an intermetallic compound, boride, carbide or silicide of a transition metal, the gap in r²SCAN can be too wide as well as too narrow."], "caution": "Some of these results are doubtful; see the notes after them.", "structure": {"cell": {"a": 6.235, "b": 21.366, "c": 6.249, "beta": 90.36}, "sites": [["Ba", "4e", 0, 0.1869, 0.25], ["Rh", "4e", 0, 0.569, 0.25], ["Rh", "4e", 0, 0.9318, 0.25], ["Si", "4e", 0, 0.7504, 0.25], ["Si", "8f", 0.0006, 0.3402, 0.5248], ["Si", "8f", 0.1264, 0.0435, 0.1113], ["Si", "8f", 0.128, 0.4555, 0.3889], ["Si", "8f", 0.2267, 0.159, 0.7528]], "relaxed_in": "r²SCAN", "starting_structure": "a calculated one from the Materials Project"}, "values": {"sites": {"Ba": {"Vzz_1e21_V_per_m2": -0.5, "asymmetry": 0.73, "Vzz_axis": "at 80° to its shortest bond (to Si)", "isotope": "137Ba", "quadrupole_coupling_size_MHz": 2.87, "highest_NQR_line_MHz": 1.56}, "Rh1": {"Vzz_1e21_V_per_m2": -2.78, "asymmetry": 0.02}, "Rh2": {"Vzz_1e21_V_per_m2": -5.42, "asymmetry": 0.48}, "Si1": {"Vzz_1e21_V_per_m2": 0.37, "asymmetry": 0.98}, "Si2": {"Vzz_1e21_V_per_m2": 1.53, "asymmetry": 0.26}, "Si3": {"Vzz_1e21_V_per_m2": 2.7, "asymmetry": 0.55}, "Si4": {"Vzz_1e21_V_per_m2": 3.52, "asymmetry": 0.53}, "Si5": {"Vzz_1e21_V_per_m2": 1.45, "asymmetry": 0.13}}}, "ground_state": {"method": "r²SCAN", "program": "dft", "energy_above_hull_meV_per_atom": 11, "magnetic_order": "none"}, "notes_on_the_results": {"notes": ["Where the asymmetry is near 1, Vzz's sign and axis say little."]}, "run_times": {"this_property": ["r²SCAN single point with electric field gradients (24 atoms, 96 k-points): 7 s on 16 vCPUs (AMD EPYC)."]}}